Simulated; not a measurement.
{"material": "amorphous Si₆₂Y₂₆B₁₂ oxide", "family": "silicate glasses and oxynitrides", "design": {"base": "Si", "second": "B", "second_percent": 12, "third": "Y", "third_percent": 26, "fourth": null, "fourth_percent": 0, "nitrogen": 0}, "nominal_atomic_percent": {"B": 4.27, "O": 64.41, "Si": 22.06, "Y": 9.25}, "method": "One cell of this glass, which learned potentials quenched from the melt and DFT then relaxed. One cell's values scatter about the glass's. Springs kept the hot anions from pairing. So fast a quench leaves more disorder than a real glass has, and the composition may really crystallise or unmix. VASP then calculated the cells in r²SCAN+rVV10 at one k-point, without spin. A cell counts as relaxed if no force is over 0.15 eV/Å. A learned potential proposes how the ions follow a strain or a field, and directions in which it slides are pinned. That can leave one cell's modulus a fifth too high. The moduli are Voigt's averages, an upper bound. Neighbours are counted within 1.32 times the cation's usual distance to its three nearest anions, and their means are over the cations. The mean bond length averages each kind of bond's median. The formation energy is from the elements' crystals and molecules, whose runs had their own cutoff and k-meshes, with no correction. The electrons' responses are plain r²SCAN's. The spectrum is of independent electrons on a finer mesh, with the empty bands raised by HSE06's shift. Tauc's line is fitted where α is 30,000 to 200,000 per cm, and no gap is given where it ends well below the cells' lowest transitions. The index is at 633 nm, from ε∞ in a finite field, with that spectrum's dispersion.", "check_against_measurements": {"summary": "Against measurements on dense films and bulk glasses of oxides and oxynitrides, this method's mean error, and its root-mean-square error in a change, were: density 1% low and 5% (45 cases); Young's modulus 18% low and 21% (29 cases); index 1% high and 3% (34 cases); dielectric constant κ 3% low and 37% (76 cases); Tauc gap 13% low and 23% (31 cases, and 1 with no value). Over amorphous materials of all sorts, they were 1% high and 2% for 50 bond lengths, and 1% high and 13% for 53 coordination numbers. No formation energy or thermal conductivity was compared.", "properties": {"density": {"bar": "met", "least_change_taken_as_resolved": "12%"}, "Young's modulus": {"bar": "missed, with an error in a change of 21% (23% among films), against a bar of 11% and 64% for predicting no change", "least_change_taken_as_resolved": "26%"}, "refractive index": {"bar": "missed, with an error in a change of 4.1% among films, against a bar of 3.5% and 19% for predicting no change", "least_change_taken_as_resolved": "7%"}, "dielectric constant κ": {"bar": "missed, with an error in a change of 37% (45% among films), against a bar of 15% and 90% for predicting no change", "least_change_taken_as_resolved": "57%"}, "Tauc gap": {"bar": "missed, with an error in a change of 23%, against a bar of 9% and 39% for predicting no change", "least_change_taken_as_resolved": "26%"}, "mean bond length": {"bar": "missed, with an error in a change of 2.7% among films, against a bar of 2% and 22% for predicting no change", "least_change_taken_as_resolved": "4%"}, "mean coordination number": {"bar": "missed, with an error in a change of 13% (15% among films), against a bar of 10% and 69% for predicting no change", "least_change_taken_as_resolved": "17%"}}}, "atoms_in_the_cell": {"B": 4, "O": 67, "Si": 23, "Y": 10}, "density_g_per_cm3": 3.068, "youngs_modulus_gpa": 65.667, "mean_coordination": 4.486, "mean_bond_length_angstrom": 1.863, "formation_energy_ev_per_atom": -3.144, "static_dielectric_constant": 6.303, "refractive_index": 1.617, "tauc_gap_ev": 6.367, "bulk_modulus_gpa": 39.05, "shear_modulus_gpa": 26.919, "electronic_dielectric_constant": 2.575, "hse06_gap_between_levels_at_gamma_ev": 5.754, "failures": [], "structure_from_the_learned_potential": {"cubic_cell_side_angstrom": 11.352, "positions_angstrom": {"B": [[5.785, 10.163, 1.037], [8.432, 8.133, 4.159], [10.215, 3.978, 5.522], [0.937, 10.608, 3.598]], "O": [[3.07, 7.928, 6.427], [9.636, 2.317, 8.947], [1.541, 8.136, 0.906], [7.266, 3.049, 1.388], [1.236, 1.705, 10.088], [6.202, 8.16, 9.023], [1.003, 3.221, 3.627], [10.77, 9.972, 6.099], [6.018, 9.46, 2.207], [3.148, 0.961, 8.412], [9.143, 1.973, 2.873], [10.984, 8.998, 10.528], [4.033, 6.144, 4.826], [3.987, 7.943, 10.599], [7.498, 2.61, 4.903], [2.285, 4.531, 11.205], [5.554, 3.575, 3.337], [8.987, 0.333, 4.942], [0.116, 6.191, 2.842], [4.982, 8.619, 4.525], [5.737, 0.905, 4.015], [5.709, 0.439, 7.967], [1.328, 2.084, 1.404], [2.973, 5.043, 2.76], [1.862, 10.54, 4.569], [9.796, 4.054, 1.377], [0.913, 2.028, 7.504], [4.932, 7.012, 2.494], [7.646, 6.108, 7.95], [2.521, 7.611, 3.286], [1.884, 4.285, 6.474], [6.714, 2.898, 8.441], [11.271, 5.406, 11.172], [5.204, 1.588, 10.226], [0.8, 8.319, 8.063], [1.931, 6.488, 9.592], [2.897, 1.567, 3.653], [5.652, 7.214, 6.659], [4.609, 2.532, 1.216], [3.156, 0.612, 0.157], [10.011, 2.679, 5.255], [3.234, 9.94, 2.267], [4.834, 2.825, 5.627], [8.38, 9.212, 4.939], [0.79, 4.384, 8.835], [7.597, 0.788, 9.804], [5.507, 0.127, 1.176], [0.672, 9.442, 2.889], [0.347, 6.851, 5.491], [9.297, 1.763, 0.252], [7.308, 7.613, 3.567], [0.747, 11.044, 0.311], [9.762, 9.998, 1.231], [5.889, 9.624, 11.147], [9.191, 6.621, 0.81], [10.646, 4.222, 6.845], [9.963, 5.008, 4.683], [4.108, 9.928, 9.038], [8.787, 4.676, 10.329], [9.647, 7.539, 3.827], [0.431, 0.473, 3.221], [5.089, 5.792, 8.851], [3.747, 10.676, 6.466], [5.498, 4.928, 0.885], [0.999, 10.882, 8.451], [9.963, 11.236, 10.072], [8.607, 10.335, 7.311]], "Si": [[4.23, 11.191, 7.913], [5.918, 2.406, 4.518], [5.758, 3.594, 1.699], [1.617, 1.048, 0.163], [8.859, 1.849, 4.459], [6.339, 1.495, 9.055], [5.106, 8.907, 9.927], [9.189, 10.34, 5.823], [5.857, 8.177, 3.153], [9.103, 1.322, 10.038], [10.764, 6.392, 4.289], [8.83, 2.7, 1.472], [2.12, 8.819, 2.267], [1.211, 5.168, 10.188], [6.204, 6.735, 8.147], [9.591, 5.232, 0.186], [1.553, 1.044, 8.629], [4.659, 1.211, 0.321], [4.452, 7.526, 5.691], [0.735, 3.611, 7.4], [3.604, 6.43, 3.246], [10.615, 10.399, 11.33], [1.408, 1.763, 3.07]], "Y": [[1.587, 6.49, 7.187], [10.305, 9.676, 8.386], [4.073, 10.988, 4.087], [1.623, 9.736, 6.515], [0.992, 4.486, 1.811], [4.228, 5.725, 10.753], [1.855, 8.677, 10.101], [8.43, 4.104, 8.345], [3.189, 3.664, 4.661], [10.562, 8.001, 1.577]]}}, "structure_relaxed_by_dft": {"cubic_cell_side_angstrom": 11.278, "positions_angstrom": {"B": [[5.776, 10.135, 1.034], [8.355, 8.086, 4.139], [10.163, 3.971, 5.456], [0.902, 10.529, 3.574]], "O": [[3.084, 7.844, 6.438], [9.596, 2.28, 8.838], [1.566, 8.042, 0.885], [7.21, 2.997, 1.359], [1.201, 1.693, 10.021], [6.171, 8.126, 8.943], [0.976, 3.225, 3.632], [10.675, 9.881, 6.065], [5.998, 9.447, 2.215], [3.126, 0.978, 8.35], [9.078, 1.938, 2.855], [10.904, 8.908, 10.499], [4.022, 6.09, 4.787], [3.974, 7.877, 10.533], [7.476, 2.637, 4.914], [2.248, 4.473, 11.146], [5.537, 3.588, 3.341], [8.908, 0.334, 4.948], [0.121, 6.187, 2.803], [4.948, 8.567, 4.499], [5.74, 0.917, 3.98], [5.678, 0.423, 7.923], [1.299, 2.064, 1.413], [2.952, 5.007, 2.716], [1.851, 10.441, 4.526], [9.731, 4.032, 1.375], [0.858, 1.956, 7.434], [4.873, 6.999, 2.44], [7.671, 6.104, 7.899], [2.487, 7.574, 3.307], [1.879, 4.213, 6.442], [6.679, 2.892, 8.316], [11.166, 5.422, 11.084], [5.157, 1.669, 10.146], [0.769, 8.218, 8.019], [1.938, 6.424, 9.516], [2.866, 1.554, 3.642], [5.68, 7.144, 6.584], [4.547, 2.563, 1.227], [3.141, 0.613, 0.151], [9.989, 2.667, 5.2], [3.231, 9.875, 2.234], [4.804, 2.797, 5.625], [8.262, 9.147, 4.942], [0.765, 4.314, 8.79], [7.535, 0.819, 9.765], [5.511, 0.18, 1.144], [0.651, 9.383, 2.829], [0.374, 6.83, 5.455], [9.286, 1.742, 0.241], [7.251, 7.542, 3.528], [0.745, 10.951, 0.312], [9.653, 9.942, 1.237], [5.877, 9.562, 11.082], [9.052, 6.584, 0.786], [10.581, 4.22, 6.787], [9.894, 5.004, 4.631], [4.061, 9.869, 8.997], [8.713, 4.585, 10.25], [9.586, 7.531, 3.812], [0.38, 0.481, 3.25], [5.098, 5.746, 8.782], [3.71, 10.592, 6.414], [5.503, 4.937, 0.89], [1.026, 10.747, 8.432], [9.903, 11.143, 9.981], [8.526, 10.259, 7.316]], "Si": [[4.193, 11.117, 7.857], [5.901, 2.412, 4.515], [5.729, 3.595, 1.702], [1.6, 1.04, 0.17], [8.81, 1.839, 4.442], [6.292, 1.514, 8.979], [5.083, 8.855, 9.869], [9.09, 10.266, 5.818], [5.814, 8.138, 3.117], [9.059, 1.308, 9.955], [10.701, 6.39, 4.253], [8.777, 2.668, 1.456], [2.109, 8.754, 2.242], [1.188, 5.126, 10.126], [6.208, 6.698, 8.083], [9.492, 5.197, 0.175], [1.53, 1.007, 8.574], [4.628, 1.253, 0.314], [4.447, 7.462, 5.66], [0.71, 3.547, 7.353], [3.569, 6.393, 3.214], [10.524, 10.333, 11.268], [1.369, 1.76, 3.081]], "Y": [[1.584, 6.402, 7.161], [10.219, 9.532, 8.349], [4.065, 10.922, 4.066], [1.594, 9.613, 6.452], [0.965, 4.46, 1.801], [4.21, 5.662, 10.678], [1.861, 8.639, 10.024], [8.399, 4.072, 8.236], [3.181, 3.651, 4.643], [10.483, 7.931, 1.511]]}}, "run_times": ["melt and quench on the learned potential PET-MAD-S 1.6 (with VASP's single points, to correct its pressure), 6 runs (101 to 104 atoms): 5,390 to 8,286 s each on 4 vCPUs (AMD EPYC).", "r²SCAN+rVV10 relaxation in VASP, 6 runs (101 to 104 atoms): 286 to 1,042 s each on 16 vCPUs (AMD EPYC, Intel Xeon).", "r²SCAN response to a field in VASP, 4 runs (101 to 104 atoms): 1,178 to 2,266 s each on 16 vCPUs (AMD EPYC, Intel Xeon).", "r²SCAN response to a field in VASP (again, by damped steps, as the Born charges had missed their sum rule), 2 runs (101 atoms): 1,449 to 2,068 s each on 16 vCPUs (AMD EPYC, Intel Xeon).", "r²SCAN+rVV10 force constants in VASP, 4 runs (101 to 104 atoms): 749 to 894 s each on 16 vCPUs (AMD EPYC).", "r²SCAN+rVV10 elastic constants in VASP, with no result, 2 runs: 980 to 1,114 s each on 16 vCPUs (AMD EPYC).", "HSE06 levels in VASP, 4 runs (101 to 104 atoms): 202 to 273 s each on 16 vCPUs (AMD EPYC).", "r²SCAN optical spectrum in VASP, 4 runs (101 to 104 atoms): 653 to 842 s each on 16 vCPUs (AMD EPYC, Intel Xeon).", "r²SCAN+rVV10 elastic constants in VASP, 4 runs (101 to 104 atoms): 1,085 to 1,480 s each on 16 vCPUs (AMD EPYC, Intel Xeon)."]}